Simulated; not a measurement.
{"formula": "HgCd2S3", "space_group": "Cmc2_1", "property": "surface energy and band edges", "of": {"face": "(1 0 0)", "terminations": ["CdS, with CdS at 2.06 Å beneath it as cut", "HgS, with CdS at 2.08 Å beneath it as cut"]}, "method": {"name": "r²SCAN+rVV10 on a slab, with HSE06 for the band edges that are marked so", "program": "dft", "known_error": "In our tests on ten faces, ionisation energies were on average 0.4 eV off in HSE06 and 0.8 in r²SCAN, and up to 1.1 and 1.7 too low (MgO), and seven faces' affinities 0.3 and 0.4 eV off on average, and up to 0.9 and 1.2; the surface energy is untested."}, "notes": ["The cut breaks 4.1 Cd–S (2.53 Å) and 4.1 Hg–S (2.55 Å) bonds per nm², for the two new faces together.", "The slab's two sides differ, so its energy and stress are their means, and any pair of numbers is in the order of the terminations.", "The slab is bare and stoichiometric. A learned potential (PET-OMat) chose its cut and starting positions, from which r²SCAN+rVV10 relaxed it, with its middle held. A reconstruction may have been missed.", "The values leave out spin–orbit coupling.", "The remaining notes are on the crystal's structure and ground state.", "Without spin–orbit coupling, a narrow gap in r²SCAN+rVV10 of a compound of Sb, Te, Hg or Tl can be too wide as well as too narrow."], "caution": "Some of these results are doubtful; see the notes after them.", "values": {"mean_surface_energy_J_per_m2": 0.43, "ionisation_energy_eV": [6.16, 5.58], "electron_affinity_eV": [5.17, 4.6], "ionisation_energy_hse06_eV": [6.51, 5.92], "electron_affinity_hse06_eV": [4.9, 4.31], "mean_tensile_surface_stress_averaged_over_directions_N_per_m": 0.2, "outer_atoms_move_out_from_slab_middle_A": [{"Cd": -0.47, "S": 0.15}, {"Hg": -0.3, "S": 0.03}]}, "structure": {"cell": {"a": 12.447, "b": 7.189, "c": 6.767}, "sites": [["Hg", "4a", 0, 0.1678, 0], ["Cd", "8b", 0.1669, 0.3331, 0.4997], ["S", "4a", 0, 0.1683, 0.6216], ["S", "8b", 0.1679, 0.3351, 0.125]], "relaxed_in": "r²SCAN+rVV10", "starting_structure": "a calculated one from the Alexandria database", "slab": {"atoms": 36, "thickness_A": 18.7, "surface_cell": {"a": 6.77, "b": 7.19, "gamma": 90.0}}}, "ground_state": {"method": "r²SCAN+rVV10", "program": "dft", "energy_above_hull_meV_per_atom": 17, "magnetic_order": "none"}, "notes_on_the_results": {"notes": ["Relaxing moves Hg atoms by up to 1.1 Å, so the values are of a face that has rearranged, and may no longer end as it was cut.", "Another cut of this face gives 0.53 J/m²."]}, "run_times": {"this_property": ["The learned potential PET-OMat, first guess at the structure, which DFT may not use (12 atoms): 8 s on 4 vCPUs (Intel Xeon).", "The learned potential PET-OMat, screening and relaxations of candidate slabs, 3 runs (at most 128 atoms): from 38 s (1 face) to 4.0 min (12 faces) on 16 vCPUs, summing to 5.4 min.", "r²SCAN+rVV10 relaxation in a fixed cell, 8 runs (cell with vacuum): from 22 s (24 atoms, 16 k-points, 6 steps) to 2.6 min (36 atoms, 16 k-points, 5 steps) on 16 vCPUs, summing to 9.3 min.", "r²SCAN+rVV10 single point, 10 runs (cell with vacuum): from 26 s (24 atoms, 20 k-points) to 89 s (60 atoms, 15 k-points) on 16 vCPUs (Intel Xeon), summing to 7.9 min.", "r²SCAN+rVV10 single point, 6 runs: from 31 s (24 atoms, 9 k-points, cell with vacuum) to 46 s (12 atoms, 120 k-points) on 4 vCPUs (Intel Xeon), summing to 3.7 min.", "r²SCAN+rVV10 single point with band energies, 4 runs (cell with vacuum): from 32 s (36 atoms, 20 k-points, bands at 16 k-points) to 2.7 min (60 atoms, 15 k-points, bands at 14 k-points) on 16 vCPUs, summing to 6.4 min.", "r²SCAN+rVV10 single point with band energies (12 atoms, 64 k-points, bands at 1 k-point): 20 s on 4 vCPUs (Intel Xeon).", "HSE06 single point (12 atoms, 64 k-points): 29 s on 16 vCPUs (AMD EPYC).", "HSE06 single point, 4 runs (cell with vacuum): from 39 s (24 atoms, 9 k-points) to 4.1 min (36 atoms, 6 k-points) on 16 vCPUs, summing to 8.7 min.", "Together these used 10 vCPU-hours.", "These runs were for 4 cuts of its faces together."]}}